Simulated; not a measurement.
{"formula": "Cs4La3PuS8", "space_group": "R-3m", "property": "refractive index and optical absorption", "method": {"name": "r²SCAN+rVV10 by independent particles, moved to HSE06's gap, without excitons, local fields, phonons or spin–orbit coupling", "program": "dft", "known_error": "We have no test on magnets, and in our tests on 54 other crystals with direct gaps over 1.2 eV, it missed the refractive index measured below the gap by 3% on average."}, "notes": ["Spin–orbit coupling, which is left out, splits a partly filled f shell, and may change the gap and this spectrum markedly.", "The onsets share the error of HSE06's gap. We have no test on such magnets, and in our tests on four magnetic dioxides of actinides HSE06 missed the measured gap by 0.3 eV on average.", "Coordinates of k are in the reciprocal axes of the conventional cell.", "The remaining notes are on the crystal's structure and ground state.", "A partly filled 5f shell has several states in r²SCAN, and a calculation can end in one that is up to 0.1 eV per atom above the lowest, with another gap and another ranking of the magnetic orders.", "r²SCAN puts the filled 5f levels of plutonium too high and the empty ones too low, so the real gap may be much wider than r²SCAN's.", "With spin–orbit coupling a gap in r²SCAN+rVV10 is usually too narrow, so it needn't be nearer the real one than the gap without.", "r²SCAN+rVV10 can choose the wrong magnetic order, or give one to a crystal that really has none."], "caution": "Some of these results are doubtful; see the notes after them.", "values": {"refractive_index_at_long_wavelengths": 2.08, "electronic_permittivity": 4.31, "refractive_index_at_589_nm": 2.15, "refractive_index_at_589_nm_by_polarisation": {"across c": 2.19, "along c": 2.08}, "birefringence_at_long_wavelengths": 0.089, "birefringence_at_589_nm": 0.113, "abbe_number": null, "onset_of_direct_absorption_at_1_per_μm_eV": 2.8, "onset_above_band_gap_eV": 0.33, "onset_of_direct_absorption_at_10_per_μm_eV": 4.55, "direct_absorption_at_589_nm_per_μm": 0, "efficiency_of_an_ideal_solar_cell_0.5_μm_thick_by_direct_absorption_percent": 5.8}, "structure": {"cell": {"a": 8.556, "c": 24.066}, "sites": [["Cs", "3a", 0, 0, 0], ["Cs", "9e", 0.5, 0, 0], ["La", "9d", 0.5, 0, 0.5], ["Pu", "3b", 0, 0, 0.5], ["S", "6c", 0, 0, 0.2301], ["S", "18h", 0.1634, 0.8366, 0.5624]], "relaxed_in": "r²SCAN+rVV10", "starting_structure": "a calculated one from the Alexandria database"}, "ground_state": {"method": "r²SCAN+rVV10", "program": "dft", "energy_above_hull_meV_per_atom": 4, "magnetic_order": "ferromagnetic", "kind_of_order_is_decided_in_this_method": false}, "notes_on_the_results": {"notes": ["Every transition is moved up by 1.50 eV, which makes the least direct gap 2.47 eV, as in HSE06. That is also its band gap. The calculated cell is nearly 4 copies of a smaller one, whose bands it folds together, so the least direct gap here may be an indirect gap of that smaller cell.", "The transition across r²SCAN+rVV10's least direct gap, at a point near k = (0.3, 0.3, 0) in this cell's folded zone, is forbidden or nearly so: its Kane energy 2|p|²/m is under 0.01 eV. No transition at that point up to 3.0 eV higher has a mean Kane energy of 1 eV.", "Direct absorption that is under 1 per μm, but can still matter in a thick piece, begins at the least direct gap of 2.47 eV.", "Some polarisation reaches 1 per μm at 2.78 eV, and at 3.42 eV all of them do, a spread of 0.63 eV. By axis, it is first reached at 2.80 eV across c and 3.15 eV along c. In between, the strongest absorption falls back to 0.88 per μm, at 2.90 eV.", "Up to 9 eV, the mean ε₂, smoothed by 0.1 eV, has peaks of 5.5 at 6.2 eV and 7.7 at 8.7 eV.", "The mean index rises by 0.0707 from 656 to 486 nm, for an Abbe number of 16.3, which doesn't count, since the crystal absorbs at or near those wavelengths.", "Sunlight (AM1.5G) offers 6.6 mA/cm² above the band gap of 2.47 eV, of which a film 500 nm thick on a mirror, with no reflection at its front, absorbs 2.9. With only the radiative loss of a perfect absorber with that gap, a film's efficiency would be 5.8%. That is as uncertain as the absorption near the edge.", "The shift exceeds the gap that it corrects, so the strength of the absorption near the edge is uncertain. Where that absorption is strong, the index is uncertain too, even at long wavelengths. In a magnet one shift for all transitions is crude, and those within an ion's own shell, which colour many such crystals, are missing. Its magnetic order, with its orbitals, has less symmetry than the given structure, and so adds to any difference between polarisations. Domains, or warmth, would average that part out. With Pu, spin–orbit coupling could lower the edge by anything from almost nothing to about 1.2 eV, and no value from this spectrum is corrected for that. If p, d or f levels of Pu form a band edge, spin–orbit coupling mixes them, which can brighten a weak or forbidden transition, though not one that parity forbids, and can shrink the spread between polarisations. r²SCAN+rVV10 misplaces the f levels of La and Pu, so the transitions from or to them are unreliable.", "The order of its spins splits polarisations that the given structure makes alike, so the spread of the onsets is unsure, and the birefringence may owe something to that order.", "The remaining notes are on the crystal's structure and ground state.", "The ground state's moments on plutonium are the spins alone, without the orbital moments that spin–orbit coupling brings. The real moments on plutonium, and their order, may be quite different, or they may vanish.", "The magnetic order is undecided, since the lowest states are too close to rank with confidence. The spins lie 8.6 Å or more apart and hardly couple, so they would be paramagnetic at all but the lowest temperatures."]}, "run_times": {"this_property": ["HSE06 single point with band energies (16 atoms, 16 k-points, bands at 4 k-points, spin-polarised): 7.2 min on 16 vCPUs (AMD EPYC).", "HSE06 single point with band energies (16 atoms, 16 k-points, bands at 4 k-points, spin-polarised): 8.0 min on 32 vCPUs (Intel Xeon).", "PBEsol+U single point, 2 runs (16 atoms, 9 k-points, spin-polarised): 27 to 56 s each on 4 vCPUs (Intel Xeon).", "PBEsol+U search for the lowest filling of the orbitals (16 atoms, 9 k-points, spin-polarised, light settings): 1.9 min on 4 vCPUs (Intel Xeon).", "r²SCAN+rVV10 single point with independent-particle optics, 2 runs (16 atoms, 96 k-points, spin-polarised): 3.3 min (1 k-point for the optics, 74 empty bands) and 39 min (137 empty bands, k·p interpolation between the k-points) on 16 vCPUs (Intel Xeon).", "Together these used 18 vCPU-hours."]}}